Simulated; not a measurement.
{"formula": "Sc2Mn", "space_group": "I4/mmm", "property": "magnetic ground state among collinear orders", "method": {"name": "r²SCAN", "program": "dft", "known_error": "On metals of V to Ni other than oxides and halides in our tests, it told rightly whether a magnet has a net moment or is an antiferromagnet in 82 of 96, made strong magnets' net moments 14% too large on average, and gave moments to 13 of 22 that have no magnetic order. Its competing phases and elements may have used any of our builds. Put on one zero, their energies agreed within 0.13 meV per atom in nine of ten, but about one magnetic run in fifty ended in another state."}, "notes": ["The moments are spins alone, and a site's is that within a sphere whose radius is about 0.4 of its atom's shortest bond.", "Moments that are too large can reverse the polarisation's sign, as they do in iron.", "In our tests r²SCAN made most magnetic metals' net moments too large, a few by over half. A weak moment can be several times too large, and even a large one may not be real.", "r²SCAN's large moments on Mn made several metals' volumes over 5% too large in our tests."], "caution": "Some of these results are doubtful; see the notes after them.", "structure": {"cell": {"a": 3.487, "c": 10.584}, "sites": [["Sc", "4e", 0, 0, 0.3495], ["Mn", "2a", 0, 0, 0]], "relaxed_in": "r²SCAN", "starting_structure": "a calculated one from the Alexandria database"}, "values": {"magnetic_order": "ferrimagnetic", "kind_of_order_is_decided_in_this_method": true, "net_moment_μB_per_formula_unit": 2.18, "magnetisation_T": 0.4, "site_moments_μB": {"Sc": -0.51, "Mn": 3.98}, "spin_polarisation_at_fermi_level_percent": -37, "list_of_orders": [{"order": "parallel spins on Mn with Sc opposed", "energy_meV_per_magnetic_atom": 0}, {"order": "spins opposed in none of the Mn–Mn pairs at 3.49 Å and half at 5.84 Å", "energy_meV_per_magnetic_atom": 26}, {"order": "spins opposed in none of the Mn–Mn pairs at 3.49 Å and all at 5.84 Å", "energy_meV_per_magnetic_atom": 46}, {"order": "parallel spins", "energy_meV_per_magnetic_atom": 176}, {"order": "spins opposed in all of the Mn–Mn pairs at 3.49 Å and half at 5.84 Å", "energy_meV_per_magnetic_atom": 267}]}, "ground_state": {"method": "r²SCAN", "program": "dft", "energy_above_hull_meV_per_atom": 49}, "notes_on_the_results": {"notes": ["By their coarse meshes of k-points, the list's energies can be several meV off.", "The polarisation is averaged over about 0.1 eV, and is negative since it favours the minority spin.", "This is the lowest state found from 11 collinear starts. The list's distances and energies, per Mn, are from rougher runs with fewer k-points, on the structure relaxed from parallel spins. With the two compared states relaxed and with the full k-points, the best other state of short period whose large spins aren't parallel (spins opposed in none of the pairs at 3.49 Å and all at 5.84 Å) lies 25 meV per Mn higher. An order that turns over less often, as with two layers up and two down, or unevenly, as with one spin in four, lies closer to parallel spins, at +18.3 meV per Mn with the full k-points, but isn't counted as the best other state. The list leaves out further states, from +176 up.", "The best other state, which lay at +46 meV per Mn in the rougher runs, has relaxed into a structure that differs from the ground state's by a strain of up to 2.9% and shifts of up to 0.03 Å. A start with parallel spins that is relaxed from there reaches no clearly lower form."]}}